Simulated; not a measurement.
{"material": "amorphous Ca₀.₇Hf₀.₃O₁.₃ on GaN", "family": "amorphous insulators on GaN and silicon carbide", "design": {"channel": "GaN", "host": "Ca", "guest": "Hf", "share": 0.3, "nitrogen": 0}, "what": "one periodic stack of amorphous Ca₀.₇Hf₀.₃O₁.₃ and GaN(0001), with two interfaces", "formula": "Ca35Ga120Hf15H18N120O74", "method": "Quenched from the melt with the learned potential PET-MAD, and partly relaxed in r²SCAN with the channel's inner planes held. The barriers use this stack's line-up, HSE06 edges for the channel, and dielectric-dependent PBE0 edges for the vibrating glass. The channel is two mirrored halves, whose backs are capped with hydrogen and face each other across a gap.", "check_against_measurements": {"summary": "Barriers for holes were compared with 18 photoemission values from three groups, mostly of simple oxides on GaN. A change of insulator within one group's values was 0.63 eV off, against 1.03 eV for predicting no change, but among the metal oxides alone it was hardly better than predicting no change. Barriers for electrons failed the same check (1.6 eV off, no better than no change), and oxynitrides, the interface's own dipole and the other properties are unchecked.", "properties": {"barrier for holes": {"bar": "missed, with an error in a change of 0.63 eV, where 0.5 was allowed and predicting no change gives 1.03", "least_change_taken_as_resolved": "0.65 eV"}}, "failed": {"barrier for electrons": "an error in a change of 1.63 eV, against a bar of 0.50 and 1.60 for predicting no change"}}, "known_limit": "Against 12 measured cases on GaN and SiC, ten of this method's conduction edges were within about 0.8 eV, as often high as low. MgO's was about 3 eV too low, and that of an oxide of Al and Ti 1.5 eV too high. So a change in the barrier for electrons between insulators was no better than predicting none.", "caveats": ["By our own rule, a cell is partly crystallised if its cations' strongest Bragg peak is over half a perfect crystal's. Glassy ones have 0.15 to 0.4 of it, and some lie between.", "The hybrid's gaps of these glasses can miss those of real films by about 2 eV either way. Silica's is 9.9 eV against a measured 8.9 (Afanas'ev and Stesmans, 2000), and MgO's barriers on GaN are 2.3 eV for holes and 0.1 for electrons, against a measured 1.2 and 2.8 (Supardan and colleagues, 2019)."], "quench_ps": 13.8, "partly_crystallised": false, "strongest_bragg_peak_of_the_cations": 0.215, "barriers_ev": {"electrons": 2.44, "holes": -0.055}, "r2scan_gap_at_one_k_point_ev": 0.819, "largest_force_left_ev_angstrom": 0.151, "structure_from_learned_potential": {"lattice_angstrom": [[9.567, 5.524, 0.0], [-9.567, 5.524, 0.0], [0.0, 0.0, 51.525]], "sites_fractional": [["Ga", 0.0044, 0.5007, 0.5449], ["Ga", 0.1693, 0.8336, 0.5473], ["Ga", 0.9983, 0.0002, 0.5469], ["Ga", 0.1675, 0.3326, 0.5441], ["Ga", 0.3373, 0.6678, 0.545], ["Ga", 0.3322, 0.1637, 0.545], ["Ga", 0.4985, 0.4967, 0.5432], ["Ga", 0.669, 0.8421, 0.5437], ["Ga", 0.4961, 0.9981, 0.5452], ["Ga", 0.6674, 0.3311, 0.5464], ["Ga", 0.8329, 0.6674, 0.5372], ["Ga", 0.8356, 0.1678, 0.5436], ["N", 0.1694, 0.6687, 0.533], ["N", 0.3302, 0.9981, 0.5321], ["N", 0.1653, 0.1635, 0.5325], ["N", 0.3332, 0.4992, 0.5317], ["N", 0.5001, 0.8351, 0.5316], ["N", 0.5005, 0.3304, 0.5325], ["N", 0.6661, 0.6692, 0.5317], ["N", 0.8375, 0.0018, 0.5316], ["N", 0.6658, 0.1652, 0.5325], ["N", 0.835, 0.5, 0.5325], ["N", 0.0022, 0.8348, 0.5333], ["N", 0.0021, 0.3353, 0.5314], ["Ga", 0.1674, 0.6675, 0.4948], ["Ga", 0.3331, 0.9997, 0.4945], ["Ga", 0.1666, 0.1662, 0.4946], ["Ga", 0.3325, 0.4999, 0.494], ["Ga", 0.4995, 0.8339, 0.4941], ["Ga", 0.4999, 0.332, 0.4945], ["Ga", 0.6648, 0.6672, 0.4932], ["Ga", 0.8346, 0.0005, 0.4941], ["Ga", 0.6661, 0.1659, 0.4946], ["Ga", 0.8334, 0.4975, 0.4937], ["Ga", 0.0034, 0.8365, 0.4941], ["Ga", 0.0005, 0.3335, 0.494], ["N", 0.0, 0.5, 0.4817], ["N", 0.1667, 0.8333, 0.4817], ["N", 0.0, 0.0, 0.4817], ["N", 0.1667, 0.3333, 0.4817], ["N", 0.3333, 0.6667, 0.4817], ["N", 0.3333, 0.1667, 0.4817], ["N", 0.5, 0.5, 0.4817], ["N", 0.6667, 0.8333, 0.4817], ["N", 0.5, 0.0, 0.4817], ["N", 0.6667, 0.3333, 0.4817], ["N", 0.8333, 0.6667, 0.4817], ["N", 0.8333, 0.1667, 0.4817], ["Ga", 0.0, 0.5, 0.4437], ["Ga", 0.1667, 0.8333, 0.4437], ["Ga", 0.0, 0.0, 0.4437], ["Ga", 0.1667, 0.3333, 0.4437], ["Ga", 0.3333, 0.6667, 0.4437], ["Ga", 0.3333, 0.1667, 0.4437], ["Ga", 0.5, 0.5, 0.4437], ["Ga", 0.6667, 0.8333, 0.4437], ["Ga", 0.5, 0.0, 0.4437], ["Ga", 0.6667, 0.3333, 0.4437], ["Ga", 0.8333, 0.6667, 0.4437], ["Ga", 0.8333, 0.1667, 0.4437], ["N", 0.1667, 0.6667, 0.4313], ["N", 0.3333, 1.0, 0.4313], ["N", 0.1667, 0.1667, 0.4313], ["N", 0.3333, 0.5, 0.4313], ["N", 0.5, 0.8333, 0.4313], ["N", 0.5, 0.3333, 0.4313], ["N", 0.6667, 0.6667, 0.4313], ["N", 0.8333, 1.0, 0.4313], ["N", 0.6667, 0.1667, 0.4313], ["N", 0.8333, 0.5, 0.4313], ["N", 0.0, 0.8333, 0.4313], ["N", 1.0, 0.3333, 0.4313], ["Ga", 0.1667, 0.6667, 0.3933], ["Ga", 0.3333, 1.0, 0.3933], ["Ga", 0.1667, 0.1667, 0.3933], ["Ga", 0.3333, 0.5, 0.3933], ["Ga", 0.5, 0.8333, 0.3933], ["Ga", 0.5, 0.3333, 0.3933], ["Ga", 0.6667, 0.6667, 0.3933], ["Ga", 0.8333, 1.0, 0.3933], ["Ga", 0.6667, 0.1667, 0.3933], ["Ga", 0.8333, 0.5, 0.3933], ["Ga", 0.0, 0.8333, 0.3933], ["Ga", 1.0, 0.3333, 0.3933], ["N", 0.0, 0.5, 0.3809], ["N", 0.1667, 0.8333, 0.3809], ["N", 0.0, 0.0, 0.3809], ["N", 0.1667, 0.3333, 0.3809], ["N", 0.3333, 0.6667, 0.3809], ["N", 0.3333, 0.1667, 0.3809], ["N", 0.5, 0.5, 0.3809], ["N", 0.6667, 0.8333, 0.3809], ["N", 0.5, 0.0, 0.3809], ["N", 0.6667, 0.3333, 0.3809], ["N", 0.8333, 0.6667, 0.3809], ["N", 0.8333, 0.1667, 0.3809], ["Ga", 0.0, 0.5, 0.3429], ["Ga", 0.1667, 0.8333, 0.3429], ["Ga", 0.0, 0.0, 0.3429], ["Ga", 0.1667, 0.3333, 0.3429], ["Ga", 0.3333, 0.6667, 0.3429], ["Ga", 0.3333, 0.1667, 0.3429], ["Ga", 0.5, 0.5, 0.3429], ["Ga", 0.6667, 0.8333, 0.3429], ["Ga", 0.5, 0.0, 0.3429], ["Ga", 0.6667, 0.3333, 0.3429], ["Ga", 0.8333, 0.6667, 0.3429], ["Ga", 0.8333, 0.1667, 0.3429], ["N", 0.1667, 0.6667, 0.3305], ["N", 0.3333, 1.0, 0.3305], ["N", 0.1667, 0.1667, 0.3305], ["N", 0.3333, 0.5, 0.3305], ["N", 0.5, 0.8333, 0.3305], ["N", 0.5, 0.3333, 0.3305], ["N", 0.6667, 0.6667, 0.3305], ["N", 0.8333, 1.0, 0.3305], ["N", 0.6667, 0.1667, 0.3305], ["N", 0.8333, 0.5, 0.3305], ["N", 0.0, 0.8333, 0.3305], ["N", 1.0, 0.3333, 0.3305], ["H", 0.3333, 1.0, 0.3107], ["H", 0.1667, 0.1667, 0.3107], ["H", 0.3333, 0.5, 0.3107], ["H", 0.5, 0.8333, 0.3107], ["H", 0.6667, 0.6667, 0.3107], ["H", 0.6667, 0.1667, 0.3107], ["H", 0.8333, 0.5, 0.3107], ["H", 0.0, 0.8333, 0.3107], ["H", 1.0, 0.3333, 0.3107], ["Ga", 0.9999, 0.501, 0.9987], ["Ga", 0.1624, 0.8332, 0.0008], ["Ga", 0.0016, 0.0017, 0.0076], ["Ga", 0.168, 0.3368, 0.9959], ["Ga", 0.3328, 0.6678, 0.9997], ["Ga", 0.3368, 0.1648, 0.9965], ["Ga", 0.5015, 0.504, 0.0013], ["Ga", 0.6645, 0.83, 0.0005], ["Ga", 0.497, 0.9968, 0.9994], ["Ga", 0.6647, 0.3339, 0.0074], ["Ga", 0.8301, 0.6696, 0.0028], ["Ga", 0.8309, 0.1695, 0.9962], ["N", 0.1632, 0.6666, 0.0125], ["N", 0.331, 0.9999, 0.0121], ["N", 0.1709, 0.1701, 0.0108], ["N", 0.331, 0.4984, 0.0122], ["N", 0.5013, 0.8341, 0.0129], ["N", 0.4961, 0.3316, 0.0128], ["N", 0.6654, 0.6679, 0.0146], ["N", 0.8332, 0.0037, 0.0114], ["N", 0.6666, 0.1665, 0.0121], ["N", 0.8336, 0.5012, 0.0129], ["N", 0.9979, 0.8338, 0.0148], ["N", 0.9986, 0.3325, 0.0103], ["Ga", 0.1667, 0.6665, 0.0502], ["Ga", 0.3333, 0.0004, 0.0498], ["Ga", 0.1704, 0.1705, 0.0502], ["Ga", 0.3323, 0.4999, 0.0499], ["Ga", 0.4995, 0.8328, 0.0503], ["Ga", 0.4974, 0.3329, 0.0511], ["Ga", 0.666, 0.6669, 0.0514], ["Ga", 0.8311, 0.0005, 0.0507], ["Ga", 0.6668, 0.1642, 0.0507], ["Ga", 0.8357, 0.5014, 0.0513], ["Ga", 0.0005, 0.8324, 0.0522], ["Ga", 0.0003, 0.333, 0.0489], ["N", 0.0, 0.5, 0.0628], ["N", 0.1667, 0.8333, 0.0628], ["N", 0.0, 0.0, 0.0628], ["N", 0.1667, 0.3333, 0.0628], ["N", 0.3333, 0.6667, 0.0628], ["N", 0.3333, 0.1667, 0.0628], ["N", 0.5, 0.5, 0.0628], ["N", 0.6667, 0.8333, 0.0628], ["N", 0.5, 0.0, 0.0628], ["N", 0.6667, 0.3333, 0.0628], ["N", 0.8333, 0.6667, 0.0628], ["N", 0.8333, 0.1667, 0.0628], ["Ga", 0.0, 0.5, 0.1008], ["Ga", 0.1667, 0.8333, 0.1008], ["Ga", 0.0, 0.0, 0.1008], ["Ga", 0.1667, 0.3333, 0.1008], ["Ga", 0.3333, 0.6667, 0.1008], ["Ga", 0.3333, 0.1667, 0.1008], ["Ga", 0.5, 0.5, 0.1008], ["Ga", 0.6667, 0.8333, 0.1008], ["Ga", 0.5, 0.0, 0.1008], ["Ga", 0.6667, 0.3333, 0.1008], ["Ga", 0.8333, 0.6667, 0.1008], ["Ga", 0.8333, 0.1667, 0.1008], ["N", 0.1667, 0.6667, 0.1132], ["N", 0.3333, 1.0, 0.1132], ["N", 0.1667, 0.1667, 0.1132], ["N", 0.3333, 0.5, 0.1132], ["N", 0.5, 0.8333, 0.1132], ["N", 0.5, 0.3333, 0.1132], ["N", 0.6667, 0.6667, 0.1132], ["N", 0.8333, 1.0, 0.1132], ["N", 0.6667, 0.1667, 0.1132], ["N", 0.8333, 0.5, 0.1132], ["N", 0.0, 0.8333, 0.1132], ["N", 1.0, 0.3333, 0.1132], ["Ga", 0.1667, 0.6667, 0.1512], ["Ga", 0.3333, 1.0, 0.1512], ["Ga", 0.1667, 0.1667, 0.1512], ["Ga", 0.3333, 0.5, 0.1512], ["Ga", 0.5, 0.8333, 0.1512], ["Ga", 0.5, 0.3333, 0.1512], ["Ga", 0.6667, 0.6667, 0.1512], ["Ga", 0.8333, 1.0, 0.1512], ["Ga", 0.6667, 0.1667, 0.1512], ["Ga", 0.8333, 0.5, 0.1512], ["Ga", 0.0, 0.8333, 0.1512], ["Ga", 1.0, 0.3333, 0.1512], ["N", 0.0, 0.5, 0.1636], ["N", 0.1667, 0.8333, 0.1636], ["N", 0.0, 0.0, 0.1636], ["N", 0.1667, 0.3333, 0.1636], ["N", 0.3333, 0.6667, 0.1636], ["N", 0.3333, 0.1667, 0.1636], ["N", 0.5, 0.5, 0.1636], ["N", 0.6667, 0.8333, 0.1636], ["N", 0.5, 0.0, 0.1636], ["N", 0.6667, 0.3333, 0.1636], ["N", 0.8333, 0.6667, 0.1636], ["N", 0.8333, 0.1667, 0.1636], ["Ga", 0.0, 0.5, 0.2016], ["Ga", 0.1667, 0.8333, 0.2016], ["Ga", 0.0, 0.0, 0.2016], ["Ga", 0.1667, 0.3333, 0.2016], ["Ga", 0.3333, 0.6667, 0.2016], ["Ga", 0.3333, 0.1667, 0.2016], ["Ga", 0.5, 0.5, 0.2016], ["Ga", 0.6667, 0.8333, 0.2016], ["Ga", 0.5, 0.0, 0.2016], ["Ga", 0.6667, 0.3333, 0.2016], ["Ga", 0.8333, 0.6667, 0.2016], ["Ga", 0.8333, 0.1667, 0.2016], ["N", 0.1667, 0.6667, 0.214], ["N", 0.3333, 1.0, 0.214], ["N", 0.1667, 0.1667, 0.214], ["N", 0.3333, 0.5, 0.214], ["N", 0.5, 0.8333, 0.214], ["N", 0.5, 0.3333, 0.214], ["N", 0.6667, 0.6667, 0.214], ["N", 0.8333, 1.0, 0.214], ["N", 0.6667, 0.1667, 0.214], ["N", 0.8333, 0.5, 0.214], ["N", 0.0, 0.8333, 0.214], ["N", 1.0, 0.3333, 0.214], ["H", 0.3333, 1.0, 0.2338], ["H", 0.1667, 0.1667, 0.2338], ["H", 0.3333, 0.5, 0.2338], ["H", 0.5, 0.8333, 0.2338], ["H", 0.6667, 0.6667, 0.2338], ["H", 0.6667, 0.1667, 0.2338], ["H", 0.8333, 0.5, 0.2338], ["H", 0.0, 0.8333, 0.2338], ["H", 1.0, 0.3333, 0.2338], ["Ca", 0.495, 0.825, 0.9402], ["Ca", 0.6642, 0.6347, 0.6527], ["O", 0.514, 0.3125, 0.7803], ["O", 0.0106, 0.6266, 0.6378], ["O", 0.4944, 0.9976, 0.9647], ["O", 0.995, 0.1564, 0.6216], ["O", 0.686, 0.1837, 0.7328], ["Hf", 0.1568, 0.0242, 0.7244], ["O", 0.3303, 0.6737, 0.9651], ["O", 0.3017, 0.8487, 0.6325], ["Ca", 0.0889, 0.5192, 0.759], ["Ca", 0.3065, 0.9638, 0.9414], ["O", 0.5625, 0.6097, 0.7732], ["O", 0.6888, 0.8086, 0.9169], ["O", 0.667, 0.8714, 0.7447], ["O", 0.0533, 0.1223, 0.7192], ["O", 0.6414, 0.3159, 0.6922], ["O", 0.536, 0.5138, 0.9667], ["O", 0.6818, 0.342, 0.5813], ["Ca", 0.5803, 0.6183, 0.8197], ["O", 0.1429, 0.4609, 0.6288], ["Ca", 0.0673, 0.8427, 0.6507], ["O", 0.211, 0.6996, 0.8435], ["O", 0.451, 0.4525, 0.6733], ["O", 0.1714, 0.2662, 0.6708], ["O", 0.446, 0.0465, 0.8406], ["Ca", 0.0043, 0.6899, 0.8229], ["O", 0.2056, 0.536, 0.6776], ["O", 0.2399, 0.7282, 0.7432], ["Ca", 0.5543, 0.4445, 0.7105], ["Ca", 0.1832, 0.5277, 0.9382], ["O", 0.7262, 0.7182, 0.6109], ["O", 0.0113, 0.4949, 0.5807], ["O", 0.2477, 0.069, 0.76], ["O", 0.6913, 0.6896, 0.6989], ["O", 0.546, 0.5174, 0.9155], ["Ca", 0.299, 0.7645, 0.8849], ["O", 0.5294, 0.8371, 0.8717], ["O", 0.358, 0.1737, 0.9612], ["O", 0.4376, 0.7368, 0.8121], ["Ca", 0.5736, 0.0709, 0.8752], ["O", 0.8913, 0.8948, 0.6465], ["O", 0.4751, 0.0016, 0.5805], ["O", 0.3637, 0.6706, 0.5802], ["O", 0.1757, 0.8352, 0.5829], ["Ca", 0.3698, 0.3597, 0.9416], ["O", 0.509, 0.5074, 0.5786], ["Hf", 0.3998, 0.4247, 0.7724], ["Ca", 0.4743, 0.1357, 0.754], ["O", 0.4658, 0.8387, 0.6929], ["O", 0.4622, 0.6451, 0.6342], ["O", 0.3191, 0.1544, 0.5814], ["Ca", 0.1919, 0.6637, 0.6055], ["O", 0.6715, 0.2746, 0.8983], ["Hf", 0.8297, 0.9324, 0.612], ["Hf", 0.6288, 0.8253, 0.7077], ["O", 0.8379, 0.684, 0.9677], ["Hf", 0.0171, 0.4781, 0.659], ["Ca", 0.5113, 0.3439, 0.6047], ["Ca", 0.4381, 0.7542, 0.7676], ["O", 0.3658, 0.3859, 0.7345], ["O", 0.9945, 0.9951, 0.583], ["Ca", 0.7575, 0.4732, 0.7799], ["O", 0.6675, 0.8559, 0.5792], ["O", 0.7982, 0.6662, 0.8038], ["O", 0.9741, 0.5611, 0.6924], ["Ca", 0.843, 0.5322, 0.606], ["Hf", 0.9978, 0.3262, 0.6011], ["O", 0.2666, 0.5056, 0.7746], ["Ca", 0.2211, 0.7324, 0.7012], ["Hf", 0.8246, 0.3731, 0.7127], ["O", 0.6093, 0.599, 0.8633], ["O", 0.8303, 0.6321, 0.9202], ["Hf", 0.2978, 0.4505, 0.6524], ["O", 0.121, 0.8381, 0.9663], ["O", 0.6934, 0.9785, 0.6285], ["Ca", 0.7871, 0.7712, 0.7664], ["Ca", 0.8513, 0.1124, 0.7341], ["O", 0.2002, 0.0409, 0.6284], ["Ca", 0.5459, 0.0825, 0.6998], ["Ca", 0.6334, 0.1766, 0.9366], ["Ca", 0.9036, 0.7049, 0.7103], ["O", 0.8494, 0.1739, 0.5789], ["O", 0.4125, 0.9459, 0.7839], ["Ca", 0.6828, 0.4748, 0.8891], ["O", 0.1565, 0.315, 0.5799], ["O", 0.8065, 0.1506, 0.9609], ["Ca", 0.2453, 0.5287, 0.817], ["O", 0.8761, 0.299, 0.6772], ["O", 0.978, 0.3488, 0.7305], ["Hf", 0.991, 0.6703, 0.9441], ["O", 0.361, 0.6221, 0.9071], ["O", 0.6799, 0.8206, 0.9652], ["O", 0.674, 0.4636, 0.6345], ["O", 0.7864, 0.5033, 0.7356], ["Ca", 0.6672, 0.1376, 0.602], ["O", 0.1456, 0.716, 0.92], ["O", 0.9841, 0.5407, 0.7935], ["Ca", 0.1686, 0.8455, 0.7697], ["Ca", 0.488, 0.8519, 0.648], ["Hf", 0.1653, 0.1656, 0.6038], ["Ca", 0.3475, 0.1471, 0.8081], ["Ca", 0.3364, 0.199, 0.664], ["O", 0.865, 0.3413, 0.6257], ["Ca", 0.6874, 0.2969, 0.6521], ["O", 0.1106, 0.8772, 0.6943], ["O", 0.4942, 0.1429, 0.6295], ["Hf", 0.3582, 0.8699, 0.8209], ["Hf", 0.532, 0.6725, 0.5969], ["Hf", 0.3307, 0.9928, 0.6062], ["Hf", 0.6816, 0.6528, 0.9417], ["Ca", 0.1778, 0.3543, 0.7115], ["O", 0.9919, 0.8479, 0.7443], ["O", 0.179, 0.3422, 0.9606], ["O", 0.359, 0.3943, 0.8125], ["O", 0.759, 0.0063, 0.6956], ["Ca", 0.936, 0.1088, 0.6663], ["O", 0.1869, 0.8929, 0.8124], ["O", 0.3168, 0.3247, 0.6251], ["O", 0.4609, 0.9745, 0.9127], ["Ca", 0.8427, 0.9983, 0.9432], ["O", 0.3602, 0.1097, 0.7086], ["O", 0.9886, 0.5127, 0.9628], ["Hf", 0.5464, 0.689, 0.8886]]}, "structure_after_r2scan": {"lattice_angstrom": [[9.567, 5.524, 0.0], [-9.567, 5.524, 0.0], [0.0, 0.0, 51.525]], "sites_fractional": [["Ga", 0.0039, 0.5001, 0.5451], ["Ga", 0.1695, 0.8335, 0.5472], ["Ga", 0.9978, 0.9998, 0.5468], ["Ga", 0.1664, 0.3319, 0.5444], ["Ga", 0.337, 0.6676, 0.5451], ["Ga", 0.3312, 0.1631, 0.5451], ["Ga", 0.4973, 0.4962, 0.5435], ["Ga", 0.6683, 0.8414, 0.5438], ["Ga", 0.4958, 0.9984, 0.5452], ["Ga", 0.6668, 0.3312, 0.5464], ["Ga", 0.8324, 0.6673, 0.5377], ["Ga", 0.8347, 0.1675, 0.5437], ["N", 0.169, 0.6681, 0.5329], ["N", 0.33, 0.9983, 0.532], ["N", 0.1647, 0.1634, 0.5325], ["N", 0.3322, 0.4987, 0.5318], ["N", 0.4998, 0.8352, 0.5316], ["N", 0.4996, 0.3304, 0.5325], ["N", 0.6653, 0.6686, 0.5318], ["N", 0.8368, 0.0015, 0.5316], ["N", 0.6654, 0.1654, 0.5323], ["N", 0.835, 0.5002, 0.5324], ["N", 0.002, 0.8347, 0.5331], ["N", 0.0016, 0.3349, 0.5315], ["Ga", 0.1675, 0.6674, 0.495], ["Ga", 0.3331, 0.9998, 0.4946], ["Ga", 0.1666, 0.1663, 0.4948], ["Ga", 0.3323, 0.4998, 0.4943], ["Ga", 0.4993, 0.834, 0.4943], ["Ga", 0.4997, 0.332, 0.4947], ["Ga", 0.6647, 0.6671, 0.4935], ["Ga", 0.8345, 0.0006, 0.4943], ["Ga", 0.6659, 0.1659, 0.4947], ["Ga", 0.8335, 0.4976, 0.494], ["Ga", 0.0033, 0.8363, 0.4943], ["Ga", 0.0005, 0.3335, 0.4942], ["N", 0.0, 0.5, 0.4817], ["N", 0.1667, 0.8333, 0.4817], ["N", 0.0, 0.0, 0.4817], ["N", 0.1667, 0.3333, 0.4817], ["N", 0.3333, 0.6667, 0.4817], ["N", 0.3333, 0.1667, 0.4817], ["N", 0.5, 0.5, 0.4817], ["N", 0.6667, 0.8333, 0.4817], ["N", 0.5, 0.0, 0.4817], ["N", 0.6667, 0.3333, 0.4817], ["N", 0.8333, 0.6667, 0.4817], ["N", 0.8333, 0.1667, 0.4817], ["Ga", 0.0, 0.5, 0.4437], ["Ga", 0.1667, 0.8333, 0.4437], ["Ga", 0.0, 0.0, 0.4437], ["Ga", 0.1667, 0.3333, 0.4437], ["Ga", 0.3333, 0.6667, 0.4437], ["Ga", 0.3333, 0.1667, 0.4437], ["Ga", 0.5, 0.5, 0.4437], ["Ga", 0.6667, 0.8333, 0.4437], ["Ga", 0.5, 0.0, 0.4437], ["Ga", 0.6667, 0.3333, 0.4437], ["Ga", 0.8333, 0.6667, 0.4437], ["Ga", 0.8333, 0.1667, 0.4437], ["N", 0.1667, 0.6667, 0.4313], ["N", 0.3333, 1.0, 0.4313], ["N", 0.1667, 0.1667, 0.4313], ["N", 0.3333, 0.5, 0.4313], ["N", 0.5, 0.8333, 0.4313], ["N", 0.5, 0.3333, 0.4313], ["N", 0.6667, 0.6667, 0.4313], ["N", 0.8333, 1.0, 0.4313], ["N", 0.6667, 0.1667, 0.4313], ["N", 0.8333, 0.5, 0.4313], ["N", 0.0, 0.8333, 0.4313], ["N", 1.0, 0.3333, 0.4313], ["Ga", 0.1667, 0.6667, 0.3933], ["Ga", 0.3333, 1.0, 0.3933], ["Ga", 0.1667, 0.1667, 0.3933], ["Ga", 0.3333, 0.5, 0.3933], ["Ga", 0.5, 0.8333, 0.3933], ["Ga", 0.5, 0.3333, 0.3933], ["Ga", 0.6667, 0.6667, 0.3933], ["Ga", 0.8333, 1.0, 0.3933], ["Ga", 0.6667, 0.1667, 0.3933], ["Ga", 0.8333, 0.5, 0.3933], ["Ga", 0.0, 0.8333, 0.3933], ["Ga", 1.0, 0.3333, 0.3933], ["N", 0.0, 0.5, 0.3809], ["N", 0.1667, 0.8333, 0.3809], ["N", 0.0, 0.0, 0.3809], ["N", 0.1667, 0.3333, 0.3809], ["N", 0.3333, 0.6667, 0.3809], ["N", 0.3333, 0.1667, 0.3809], ["N", 0.5, 0.5, 0.3809], ["N", 0.6667, 0.8333, 0.3809], ["N", 0.5, 0.0, 0.3809], ["N", 0.6667, 0.3333, 0.3809], ["N", 0.8333, 0.6667, 0.3809], ["N", 0.8333, 0.1667, 0.3809], ["Ga", 0.0, 0.5, 0.3429], ["Ga", 0.1667, 0.8333, 0.3429], ["Ga", 0.0, 0.0, 0.3429], ["Ga", 0.1667, 0.3333, 0.3429], ["Ga", 0.3333, 0.6667, 0.3429], ["Ga", 0.3333, 0.1667, 0.3429], ["Ga", 0.5, 0.5, 0.3429], ["Ga", 0.6667, 0.8333, 0.3429], ["Ga", 0.5, 0.0, 0.3429], ["Ga", 0.6667, 0.3333, 0.3429], ["Ga", 0.8333, 0.6667, 0.3429], ["Ga", 0.8333, 0.1667, 0.3429], ["N", 0.1667, 0.6667, 0.3305], ["N", 0.3333, 1.0, 0.3305], ["N", 0.1667, 0.1667, 0.3305], ["N", 0.3333, 0.5, 0.3305], ["N", 0.5, 0.8333, 0.3305], ["N", 0.5, 0.3333, 0.3305], ["N", 0.6667, 0.6667, 0.3305], ["N", 0.8333, 1.0, 0.3305], ["N", 0.6667, 0.1667, 0.3305], ["N", 0.8333, 0.5, 0.3305], ["N", 0.0, 0.8333, 0.3305], ["N", 1.0, 0.3333, 0.3305], ["H", 0.3333, 1.0, 0.3107], ["H", 0.1667, 0.1667, 0.3107], ["H", 0.3333, 0.5, 0.3107], ["H", 0.5, 0.8333, 0.3107], ["H", 0.6667, 0.6667, 0.3107], ["H", 0.6667, 0.1667, 0.3107], ["H", 0.8333, 0.5, 0.3107], ["H", 0.0, 0.8333, 0.3107], ["H", 1.0, 0.3333, 0.3107], ["Ga", 0.002, 0.5012, 0.9982], ["Ga", 0.164, 0.8339, 0.0002], ["Ga", 0.0032, 0.0015, 0.0075], ["Ga", 0.1698, 0.337, 0.9956], ["Ga", 0.3337, 0.6676, 0.9993], ["Ga", 0.3375, 0.1639, 0.9963], ["Ga", 0.503, 0.5034, 0.0011], ["Ga", 0.6655, 0.8289, 0.0003], ["Ga", 0.4982, 0.996, 0.9992], ["Ga", 0.6657, 0.334, 0.0071], ["Ga", 0.8321, 0.6695, 0.0024], ["Ga", 0.8332, 0.1689, 0.9961], ["N", 0.1645, 0.6671, 0.0122], ["N", 0.3325, 0.9996, 0.012], ["N", 0.1722, 0.1703, 0.0108], ["N", 0.3329, 0.4988, 0.012], ["N", 0.5023, 0.8332, 0.0128], ["N", 0.4969, 0.3309, 0.0128], ["N", 0.6672, 0.6672, 0.0144], ["N", 0.8342, 0.0028, 0.0116], ["N", 0.6683, 0.1667, 0.0119], ["N", 0.8355, 0.501, 0.0126], ["N", 0.9996, 0.8337, 0.0146], ["N", 0.0005, 0.333, 0.0102], ["Ga", 0.1668, 0.6667, 0.0499], ["Ga", 0.3333, 0.0003, 0.0497], ["Ga", 0.1707, 0.1708, 0.0499], ["Ga", 0.3325, 0.5, 0.0496], ["Ga", 0.4994, 0.8326, 0.0501], ["Ga", 0.4974, 0.3328, 0.0509], ["Ga", 0.6661, 0.6669, 0.0512], ["Ga", 0.8312, 0.0004, 0.0505], ["Ga", 0.6668, 0.1642, 0.0505], ["Ga", 0.8359, 0.5015, 0.051], ["Ga", 0.0007, 0.8322, 0.0519], ["Ga", 0.0006, 0.3333, 0.0487], ["N", 0.0, 0.5, 0.0628], ["N", 0.1667, 0.8333, 0.0628], ["N", 0.0, 0.0, 0.0628], ["N", 0.1667, 0.3333, 0.0628], ["N", 0.3333, 0.6667, 0.0628], ["N", 0.3333, 0.1667, 0.0628], ["N", 0.5, 0.5, 0.0628], ["N", 0.6667, 0.8333, 0.0628], ["N", 0.5, 0.0, 0.0628], ["N", 0.6667, 0.3333, 0.0628], ["N", 0.8333, 0.6667, 0.0628], ["N", 0.8333, 0.1667, 0.0628], ["Ga", 0.0, 0.5, 0.1008], ["Ga", 0.1667, 0.8333, 0.1008], ["Ga", 0.0, 0.0, 0.1008], ["Ga", 0.1667, 0.3333, 0.1008], ["Ga", 0.3333, 0.6667, 0.1008], ["Ga", 0.3333, 0.1667, 0.1008], ["Ga", 0.5, 0.5, 0.1008], ["Ga", 0.6667, 0.8333, 0.1008], ["Ga", 0.5, 0.0, 0.1008], ["Ga", 0.6667, 0.3333, 0.1008], ["Ga", 0.8333, 0.6667, 0.1008], ["Ga", 0.8333, 0.1667, 0.1008], ["N", 0.1667, 0.6667, 0.1132], ["N", 0.3333, 1.0, 0.1132], ["N", 0.1667, 0.1667, 0.1132], ["N", 0.3333, 0.5, 0.1132], ["N", 0.5, 0.8333, 0.1132], ["N", 0.5, 0.3333, 0.1132], ["N", 0.6667, 0.6667, 0.1132], ["N", 0.8333, 1.0, 0.1132], ["N", 0.6667, 0.1667, 0.1132], ["N", 0.8333, 0.5, 0.1132], ["N", 0.0, 0.8333, 0.1132], ["N", 1.0, 0.3333, 0.1132], ["Ga", 0.1667, 0.6667, 0.1512], ["Ga", 0.3333, 1.0, 0.1512], ["Ga", 0.1667, 0.1667, 0.1512], ["Ga", 0.3333, 0.5, 0.1512], ["Ga", 0.5, 0.8333, 0.1512], ["Ga", 0.5, 0.3333, 0.1512], ["Ga", 0.6667, 0.6667, 0.1512], ["Ga", 0.8333, 1.0, 0.1512], ["Ga", 0.6667, 0.1667, 0.1512], ["Ga", 0.8333, 0.5, 0.1512], ["Ga", 0.0, 0.8333, 0.1512], ["Ga", 1.0, 0.3333, 0.1512], ["N", 0.0, 0.5, 0.1636], ["N", 0.1667, 0.8333, 0.1636], ["N", 0.0, 0.0, 0.1636], ["N", 0.1667, 0.3333, 0.1636], ["N", 0.3333, 0.6667, 0.1636], ["N", 0.3333, 0.1667, 0.1636], ["N", 0.5, 0.5, 0.1636], ["N", 0.6667, 0.8333, 0.1636], ["N", 0.5, 0.0, 0.1636], ["N", 0.6667, 0.3333, 0.1636], ["N", 0.8333, 0.6667, 0.1636], ["N", 0.8333, 0.1667, 0.1636], ["Ga", 0.0, 0.5, 0.2016], ["Ga", 0.1667, 0.8333, 0.2016], ["Ga", 0.0, 0.0, 0.2016], ["Ga", 0.1667, 0.3333, 0.2016], ["Ga", 0.3333, 0.6667, 0.2016], ["Ga", 0.3333, 0.1667, 0.2016], ["Ga", 0.5, 0.5, 0.2016], ["Ga", 0.6667, 0.8333, 0.2016], ["Ga", 0.5, 0.0, 0.2016], ["Ga", 0.6667, 0.3333, 0.2016], ["Ga", 0.8333, 0.6667, 0.2016], ["Ga", 0.8333, 0.1667, 0.2016], ["N", 0.1667, 0.6667, 0.214], ["N", 0.3333, 1.0, 0.214], ["N", 0.1667, 0.1667, 0.214], ["N", 0.3333, 0.5, 0.214], ["N", 0.5, 0.8333, 0.214], ["N", 0.5, 0.3333, 0.214], ["N", 0.6667, 0.6667, 0.214], ["N", 0.8333, 1.0, 0.214], ["N", 0.6667, 0.1667, 0.214], ["N", 0.8333, 0.5, 0.214], ["N", 0.0, 0.8333, 0.214], ["N", 1.0, 0.3333, 0.214], ["H", 0.3333, 1.0, 0.2338], ["H", 0.1667, 0.1667, 0.2338], ["H", 0.3333, 0.5, 0.2338], ["H", 0.5, 0.8333, 0.2338], ["H", 0.6667, 0.6667, 0.2338], ["H", 0.6667, 0.1667, 0.2338], ["H", 0.8333, 0.5, 0.2338], ["H", 0.0, 0.8333, 0.2338], ["H", 1.0, 0.3333, 0.2338], ["Ca", 0.4974, 0.8188, 0.9397], ["Ca", 0.6587, 0.6304, 0.6533], ["O", 0.5117, 0.3161, 0.7805], ["O", 0.0114, 0.626, 0.6378], ["O", 0.4975, 0.9942, 0.9646], ["O", 0.9907, 0.1531, 0.6212], ["O", 0.6817, 0.1795, 0.7328], ["Hf", 0.155, 0.021, 0.7255], ["O", 0.3303, 0.671, 0.9648], ["O", 0.3047, 0.8481, 0.6321], ["Ca", 0.0887, 0.5158, 0.7605], ["Ca", 0.3141, 0.9624, 0.9404], ["O", 0.5784, 0.6087, 0.777], ["O", 0.696, 0.801, 0.9173], ["O", 0.6635, 0.8715, 0.7457], ["O", 0.0545, 0.1224, 0.7213], ["O", 0.6377, 0.3121, 0.6924], ["O", 0.5394, 0.508, 0.9668], ["O", 0.68, 0.3437, 0.5811], ["Ca", 0.6106, 0.6664, 0.8218], ["O", 0.1397, 0.4586, 0.629], ["Ca", 0.065, 0.8411, 0.6516], ["O", 0.2059, 0.6867, 0.8432], ["O", 0.4456, 0.4452, 0.6734], ["O", 0.1644, 0.2628, 0.6709], ["O", 0.43, 0.9996, 0.8496], ["Ca", 0.0016, 0.6955, 0.8241], ["O", 0.2027, 0.5343, 0.678], ["O", 0.2371, 0.7257, 0.744], ["Ca", 0.5462, 0.4361, 0.7111], ["Ca", 0.1859, 0.5264, 0.9371], ["O", 0.7237, 0.7145, 0.6108], ["O", 0.0108, 0.4941, 0.5807], ["O", 0.248, 0.0606, 0.7611], ["O", 0.6827, 0.6851, 0.6994], ["O", 0.5524, 0.5083, 0.9158], ["Ca", 0.3159, 0.7775, 0.8827], ["O", 0.5506, 0.8322, 0.8722], ["O", 0.3572, 0.1699, 0.961], ["O", 0.4438, 0.7398, 0.8141], ["Ca", 0.598, 0.0646, 0.8766], ["O", 0.8918, 0.8934, 0.6462], ["O", 0.4749, 0.0048, 0.5801], ["O", 0.3632, 0.6703, 0.5801], ["O", 0.1763, 0.8344, 0.5826], ["Ca", 0.3726, 0.3564, 0.9414], ["O", 0.5068, 0.5075, 0.5787], ["Hf", 0.4023, 0.4308, 0.7739], ["Ca", 0.48, 0.1341, 0.7568], ["O", 0.4632, 0.8385, 0.6937], ["O", 0.458, 0.6414, 0.6345], ["O", 0.3163, 0.1542, 0.5812], ["Ca", 0.1912, 0.6622, 0.606], ["O", 0.6898, 0.2733, 0.8987], ["Hf", 0.8284, 0.9292, 0.612], ["Hf", 0.6244, 0.8226, 0.7087], ["O", 0.8441, 0.6827, 0.9675], ["Hf", 0.0138, 0.4764, 0.6596], ["Ca", 0.5091, 0.3433, 0.6051], ["Ca", 0.4382, 0.7613, 0.7688], ["O", 0.3641, 0.395, 0.7364], ["O", 0.9918, 0.9928, 0.5826], ["Ca", 0.7481, 0.4973, 0.7792], ["O", 0.6667, 0.8543, 0.579], ["O", 0.8169, 0.7077, 0.8067], ["O", 0.9688, 0.5593, 0.6925], ["Ca", 0.8415, 0.5324, 0.6066], ["Hf", 0.9952, 0.3251, 0.6016], ["O", 0.2786, 0.5241, 0.7766], ["Ca", 0.217, 0.7269, 0.702], ["Hf", 0.8195, 0.3704, 0.7131], ["O", 0.6069, 0.5867, 0.8632], ["O", 0.8363, 0.6274, 0.9199], ["Hf", 0.2939, 0.4478, 0.6529], ["O", 0.1264, 0.8416, 0.9657], ["O", 0.6887, 0.9716, 0.628], ["Ca", 0.7963, 0.7954, 0.7683], ["Ca", 0.8485, 0.1124, 0.7338], ["O", 0.1967, 0.037, 0.6282], ["Ca", 0.5332, 0.0808, 0.7007], ["Ca", 0.6432, 0.1741, 0.9366], ["Ca", 0.897, 0.7022, 0.7111], ["O", 0.8468, 0.1751, 0.5787], ["O", 0.4168, 0.9475, 0.7858], ["Ca", 0.6895, 0.4668, 0.889], ["O", 0.1527, 0.3124, 0.5798], ["O", 0.8128, 0.1476, 0.9609], ["Ca", 0.2552, 0.5256, 0.8189], ["O", 0.8725, 0.2964, 0.6775], ["O", 0.9763, 0.3497, 0.7311], ["Hf", 0.9989, 0.6721, 0.9436], ["O", 0.3652, 0.6188, 0.9072], ["O", 0.6811, 0.8161, 0.9652], ["O", 0.6718, 0.4622, 0.6347], ["O", 0.7764, 0.4983, 0.7352], ["Ca", 0.6655, 0.1361, 0.6024], ["O", 0.1557, 0.722, 0.9198], ["O", 0.9803, 0.5697, 0.7902], ["Ca", 0.1542, 0.8299, 0.7708], ["Ca", 0.4865, 0.849, 0.649], ["Hf", 0.1632, 0.164, 0.6042], ["Ca", 0.3081, 0.1396, 0.8034], ["Ca", 0.33, 0.1972, 0.6646], ["O", 0.8603, 0.3387, 0.6256], ["Ca", 0.6839, 0.2953, 0.6525], ["O", 0.1097, 0.8754, 0.6955], ["O", 0.4931, 0.1441, 0.6289], ["Hf", 0.3515, 0.8633, 0.822], ["Hf", 0.5305, 0.6721, 0.5974], ["Hf", 0.3298, 0.9921, 0.6065], ["Hf", 0.6869, 0.6463, 0.9416], ["Ca", 0.1746, 0.3518, 0.7119], ["O", 0.9879, 0.8453, 0.7452], ["O", 0.1822, 0.3415, 0.9604], ["O", 0.3122, 0.3499, 0.8096], ["O", 0.7603, 0.9984, 0.6959], ["Ca", 0.93, 0.107, 0.6657], ["O", 0.1859, 0.895, 0.8136], ["O", 0.313, 0.3226, 0.6252], ["O", 0.4767, 0.9744, 0.9132], ["Ca", 0.8434, 0.9908, 0.943], ["O", 0.3553, 0.1176, 0.7092], ["O", 0.9941, 0.5133, 0.9623], ["Hf", 0.5504, 0.6781, 0.8893]]}, "definitions": "The barrier for holes is the channel's valence edge less the insulator's, and that for electrons is the insulator's conduction edge less the channel's. By our own rule, the glass's valence edge passes over one filled level for every 20 anions, which in oxides usually puts it 0.2 to 0.7 eV under the highest, and with nitrogen can put it further. Its conduction edge passes over up to as many empty levels that are spread over fewer than ten atoms.", "run_times": ["r²SCAN and HSE06 on the channel's crystal (4 atoms): 11 s on 16 vCPUs (Intel Xeon).", "melt, quench and vibrations of the glass with PET-MAD, 6 runs (108 atoms): 1,125 to 1,952 s each on 4 vCPUs (AMD EPYC, Intel Xeon).", "r²SCAN relaxation of the glass in the DFT code, 6 runs (108 atoms): 258 to 905 s each on 16 vCPUs (Intel Xeon).", "levels of the glass in the DFT code, once with HSE06 and twice with dielectric-dependent PBE0, 6 runs (108 atoms): 561 to 1,091 s each on 16 vCPUs (Intel Xeon).", "melt and quench of the insulator on the channel with PET-MAD, 10 runs (292 atoms): 621 to 1,936 s each on 16 vCPUs (AMD EPYC, Intel Xeon).", "r²SCAN relaxation of the stack in the DFT code, 10 runs (382 atoms): 521 to 1,952 s each on 16 vCPUs (Intel Xeon)."]}